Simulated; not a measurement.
{"formula": "CrNiAs2", "space_group": "Pnnm", "property": "surface energy and work function", "of": {"face": "(0 1 0)", "terminations": ["2 As, with Cr2Ni2 at 1.02 Å, 2 As at 2.04 Å, 2 As at 3.18 Å and Ni at 4.11 Å beneath it as cut", "2 As, with Cr2Ni at 0.99 Å beneath it as cut"]}, "method": {"name": "r²SCAN on a slab", "program": "dft", "known_error": "In our r²SCAN tests on four faces of Fe and Ni, work functions were 0.25 to 1.0 eV too low, and Fe's mean surface energy matched measurement; other magnets' are untested."}, "notes": ["The slab was started in the crystal's magnetic order, and no other was tried at the face.", "The surface stress is rough: in our test on one face of a metal, it went from 0.8 to 1.9 N/m with the mesh and the thickness.", "The moments are sizes, for each element's outermost atoms, however deep those lie. Each is within a sphere whose radius is about 0.4 of its atom's shortest bond, so a change in that bond at the face changes the value by that alone.", "The cut breaks 10.3 Cr–As (2.47 to 2.50 Å) and 10.3 Ni–As (2.56 to 2.72 Å) bonds per nm², for the two new faces together.", "The slab's two sides differ, so its energy and stress are their means, and any pair of numbers is in the order of the terminations.", "The slab is bare and stoichiometric. A learned potential (PET-OMat) chose its cut and starting positions, from which r²SCAN relaxed it, with its middle held. A reconstruction may have been missed, and no other thickness was tried.", "The remaining notes are on the crystal's structure and ground state.", "The crystal's relaxation began in space group Pmn2_1 with 8 atoms in the primitive cell, and ended within 0.03 Å of the higher symmetry of space group Pnnm.", "r²SCAN puts the magnetic metals Cr, Fe and Co too low in energy beside many of their compounds, so one that has been made can seem unstable, most of all where that element is among its competing phases.", "r²SCAN can give a metal moments that are too large, or that the real one lacks, and can choose the wrong order."], "caution": "The crystal's structure or ground state is in some doubt; see the notes after the results.", "structure": {"cell": {"a": 5.305, "b": 6.39, "c": 3.655}, "sites": [["Cr", "2a", 0, 0, 0], ["Ni", "2d", 0, 0.5, 0.5], ["As", "4g", 0.2281, 0.3402, 0]], "relaxed_in": "r²SCAN", "starting_structure": "a calculated one from the Open Quantum Materials Database", "slab": {"atoms": 64, "thickness_A": 12.8, "surface_cell": {"a": 3.66, "b": 21.22, "gamma": 90.0}}}, "values": {"mean_surface_energy_J_per_m2": 0.89, "work_function_eV": [4.94, 4.94], "mean_tensile_surface_stress_averaged_over_directions_N_per_m": 0.3, "outer_atoms_move_out_from_slab_middle_A": [{"As": -0.11}, {"As": -0.12}], "moment_within_spheres_of_topmost_atoms_μB": [{"Cr": 2.98}, {"Cr": 3.0}], "their_moment_within_spheres_in_the_crystal_μB": [{"Cr": 2.74}, {"Cr": 2.72}]}, "ground_state": {"method": "r²SCAN", "program": "dft", "energy_above_hull_meV_per_atom": 57, "magnetic_order": "antiferromagnetic"}, "notes_on_the_results": {"notes": ["Another cut of this face gives 0.89 J/m², as the mean of its two sides.", "The remaining notes are on the crystal's structure and ground state.", "In its magnetic order, a distortion shifts atoms by up to 0.09 Å, which is averaged out in the structure that is given."]}, "run_times": {"this_property": ["The learned potential PET-OMat, first guess at the structure, which DFT may not use (32 atoms): 24 s on 4 vCPUs (Intel Xeon).", "The learned potential PET-OMat, screening and relaxations of candidate slabs, 3 runs (at most 96 atoms): from 61 s (1 face) to 2.7 min (5 faces) on 16 vCPUs, summing to 5.5 min.", "r²SCAN relaxation in a fixed cell, 5 runs (spin-polarised, cell with vacuum): from 75 s (32 atoms, 30 k-points, 7 steps) to 12 min (96 atoms, 20 k-points, 10 steps) on 16 vCPUs (AMD EPYC), summing to 22 min.", "r²SCAN relaxation in a fixed cell (96 atoms, 20 k-points, spin-polarised, cell with vacuum, 9 steps): 13 min on 32 vCPUs (AMD EPYC).", "r²SCAN single point, 9 runs (spin-polarised): from 81 s (32 atoms, 75 k-points, cell with vacuum) to 12 min (96 atoms, 30 k-points, cell with vacuum) on 16 vCPUs (AMD EPYC), summing to 36 min.", "Together these used 24 vCPU-hours.", "These runs were for 6 cuts of its faces together."]}}